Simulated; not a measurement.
{"formula": "C15H15N3O2S", "space_group": "P-1", "property": "Bader charges", "method": {"name": "r²SCAN+rVV10, with Bader's analysis of the density", "program": "our DFT code", "known_error": "In our tests on over 100 crystals, our DFT code's and VASP's mean charges of an element differed by 0.01 e in the median, and by about 0.3 e at most, in perchlorates, where our DFT code's match a calculation with all the electrons."}, "notes": ["Sites are numbered by element in the order of the structure's list, and are given only where an element's atoms differ by 0.05 e or more.", "A Bader charge is not an oxidation state: in a salt it's usually smaller, and in an alloy it also counts how the atoms share the space.", "Our own script averages the atoms' charges, and gives any maximum of the density on a bond between two like atoms of a non-metal or metalloid to those atoms.", "The remaining notes are on the crystal's structure and ground state.", "In a crystal of molecules, the gap in r²SCAN+rVV10 was typically 35 to 45% narrower than by G₀W₀ in our tests."], "caution": "The crystal's structure or ground state is in some doubt; see the notes after the results.", "structure": {"cell": {"a": 4.762, "b": 10.806, "c": 13.865, "alpha": 75.31, "beta": 83.84, "gamma": 91.1}, "sites": [["C", "2i", 0.0484, 0.3479, 0.2833], ["C", "2i", 0.0181, 0.8333, 0.3502], ["C", "2i", 0.0751, 0.7051, 0.3606], ["C", "2i", 0.0332, 0.3162, 0.0915], ["C", "2i", 0.1122, 0.0798, 0.8212], ["C", "2i", 0.136, 0.5951, 0.878], ["C", "2i", 0.1294, 0.5802, 0.7808], ["C", "2i", 0.1273, 0.9012, 0.412], ["C", "2i", 0.2513, 0.6465, 0.4309], ["C", "2i", 0.2192, 0.2605, 0.2515], ["C", "2i", 0.2134, 0.2418, 0.1539], ["C", "2i", 0.3004, 0.8413, 0.4827], ["C", "2i", 0.3656, 0.7142, 0.4916], ["C", "2i", 0.3888, 0.1536, 0.117], ["C", "2i", 0.4433, 0.4095, 0.8096], ["H", "2i", 0.0544, 0.3615, 0.3578], ["H", "2i", 0.0249, 0.3016, 0.0172], ["H", "2i", 0.0194, 0.3482, 0.6851], ["H", "2i", 0.0801, 1.0009, 0.4035], ["H", "2i", 0.2973, 0.5468, 0.4386], ["H", "2i", 0.2342, 0.9676, 0.9507], ["H", "2i", 0.2722, 0.5398, 0.9285], ["H", "2i", 0.3068, 0.0479, 0.6952], ["H", "2i", 0.3012, 0.3514, 0.8725], ["H", "2i", 0.3919, 0.5405, 0.1637], ["H", "2i", 0.3787, 0.1498, 0.0393], ["H", "2i", 0.4603, 0.6524, 0.2339], ["H", "2i", 0.3863, 0.8932, 0.5311], ["H", "2i", 0.4995, 0.6685, 0.5474], ["H", "2i", 0.505, 0.1426, 0.2775], ["O", "2i", 0.287, 0.4976, 0.7429], ["O", "2i", 0.3931, 0.1955, 0.3145], ["N", "2i", 0.1588, 0.1018, 0.7205], ["N", "2i", 0.2723, 0.9911, 0.8736], ["N", "2i", 0.4423, 0.9179, 0.8279], ["S", "2i", 0.1255, 0.8458, 0.1167]], "relaxed_in": "r²SCAN+rVV10", "starting_structure": "a measured one from the Crystallography Open Database"}, "values": {"mean_charges_e": {"C": 0.21, "H": 0.15, "O": -1.18, "N": -1.01, "S": -0.07}, "charges_of_unlike_sites_e": {"C1": 0.02, "C2": 0.37, "C3": -0.02, "C4": -0.04, "C5": 0.81, "C6": -0.02, "C7": 0.55, "C8": -0.05, "C9": -0.04, "C10": 0.57, "C11": 0.01, "C12": -0.04, "C13": -0.03, "C14": 0.63, "C15": 0.43, "H1": 0.08, "H2": 0.06, "H3": 0.1, "H4": 0.07, "H5": 0.05, "H6": 0.47, "H7": 0.06, "H8": 0.45, "H9": 0.04, "H10": 0.04, "H11": 0.07, "H12": 0.08, "H13": 0.06, "H14": 0.07, "H15": 0.62, "N1": -1.3, "N2": -0.87, "N3": -0.85}, "mean_basin_volumes_Å3": {"C": 10.1, "H": 5.9, "O": 15.5, "N": 12.8, "S": 29.8}}, "ground_state": {"method": "r²SCAN+rVV10", "program": "our DFT code", "energy_above_hull_meV_per_atom": 234, "magnetic_order": "none"}, "notes_on_the_results": {"notes": ["The remaining notes are on the crystal's structure and ground state.", "The crystal's relaxation moved far from the starting structure.", "Its volume ends 7% smaller than in the measured structure from which it began. The calculation leaves out thermal and zero-point expansion."]}, "run_times": {"this_property": ["Our DFT code, r²SCAN+rVV10 single point with Bader charges (72 atoms, 72 k-points): 38 s on 16 vCPUs (AMD EPYC)."]}}